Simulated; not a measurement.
{"formula": "Mg2Ni3O8", "space_group": "C2/m", "property": "surface energy and band edges", "of": {"face": "(1 1 0)", "terminations": ["half a plane of O, with O at 0.26 Å and Mg at 0.54 Å beneath it as cut", "half a plane of O, with O at 1.04 Å beneath it as cut"]}, "method": {"name": "r²SCAN+U (U = 2.4 eV on Ni) on a slab", "program": "dft"}, "notes": ["The cut leaves half of one plane on each side, and a face that ends in a whole plane can have very different values.", "The cut breaks 9.6 Mg–O (2.02 to 2.03 Å) and 7.7 Ni–O (1.83 Å) bonds per nm², for the two new faces together.", "The slab's two sides differ, so its energy and stress are their means, and any pair of numbers is in the order of the terminations.", "With a U, the d or f electrons at a face may have several states, and no other was sought.", "The slab is bare and stoichiometric. A learned potential (PET-OMat) chose its cut.", "The remaining notes are on the crystal's structure and ground state.", "In a compound of low-spin Fe, Co or Ni without moments, the gap in r²SCAN+U can be too wide as well as too narrow."], "caution": "Some of these results are doubtful; see the notes after them.", "structure": {"cell": {"a": 9.949, "b": 5.584, "c": 4.742, "beta": 108.07}, "sites": [["Mg", "4i", 0.2804, 0, 0.8562], ["Ni", "2a", 0, 0, 0], ["Ni", "4h", 0, 0.2544, 0.5], ["O", "4i", 0.103, 0, 0.402], ["O", "4i", 0.3918, 0, 0.564], ["O", "8j", 0.1122, 0.2263, 0.8911]], "relaxed_in": "r²SCAN+U (U = 2.4 eV on Ni)", "starting_structure": "a calculated one from the Alexandria database", "slab": {"atoms": 130, "thickness_A": 24.0, "surface_cell": {"a": 5.7, "b": 9.48, "gamma": 74.3}}}, "values": {"mean_surface_energy_J_per_m2": null, "ionisation_energy_eV": null, "electron_affinity_eV": null}, "ground_state": {"method": "r²SCAN+U", "program": "dft", "energy_above_hull_meV_per_atom": 74, "magnetic_order": "none"}, "notes_on_the_results": {"notes": ["As cut, the slab has an electric field inside, from a polar cut or from charge that passes between its sides, and it wasn't relaxed. Another termination of this face needn't have one. Such a field tilts a slab's levels, and makes its energy depend on its thickness. So its figures are unreliable, and none is given as a value.", "The remaining notes are on the crystal's structure and ground state.", "Learned potentials relaxed some other structures of this formula and put them higher, and DFT didn't calculate them, so one may still be lower."], "on_the_method": {"known_error": "None applies, since it gives no value."}}, "run_times": {"this_property": ["The learned potential PET-OMat, first guess at the structure, which DFT may not use (13 atoms): 13 s on 4 vCPUs (AMD EPYC).", "The learned potential PET-OMat, screening and relaxations of candidate slabs, 3 runs (at most 128 atoms): from 2.0 min (1 face) to 12 min (15 faces) on 16 vCPUs (AMD EPYC), summing to 16 min.", "r²SCAN+U relaxation in a fixed cell (39 atoms, 12 k-points, cell with vacuum, 6 steps): 31 s on 4 vCPUs (AMD EPYC 9R45).", "r²SCAN+U relaxation in a fixed cell, 5 runs (cell with vacuum): from 23 s (39 atoms, 9 k-points, 7 steps) to 59 s (65 atoms, 16 k-points, 5 steps) on 16 vCPUs, summing to 3.4 min.", "r²SCAN+U single point, 10 runs: from 9 s (13 atoms, 120 k-points) to 38 s (13 atoms, 288 k-points) on 4 vCPUs, summing to 4.0 min.", "r²SCAN+U single point, 13 runs: from 14 s (39 atoms, 12 k-points, cell with vacuum) to 6.2 min (130 atoms, 60 k-points, cell with vacuum) on 16 vCPUs, summing to 26 min.", "r²SCAN+U single point with band energies, 3 runs (65 atoms, cell with vacuum): from 86 s (36 k-points, bands at 28 k-points) to 1.8 min (36 k-points, bands at 24 k-points) on 16 vCPUs (Intel Xeon), summing to 4.9 min.", "r²SCAN+U single point with band energies, 2 runs (13 atoms, bands at 1 k-point): 9 s (60 k-points) and 12 s (135 k-points) on 4 vCPUs (Intel Xeon).", "HSE06 single point with band energies (13 atoms, 135 k-points, bands at 4 k-points): 45 s on 16 vCPUs (Intel Xeon).", "HSE06 single point, 3 runs (39 atoms, cell with vacuum): from 50 s (12 k-points) to 83 s (9 k-points) on 16 vCPUs, summing to 3.3 min.", "Together these used 15 vCPU-hours.", "These runs were for 5 cuts of its faces together."]}}